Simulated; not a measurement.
{"property": "migration barrier of a dopant or an impurity", "host": "Rh", "host_structure": "fcc", "guest": "In", "defect": "In on a site of Rh, paired with a vacancy of Rh", "definition": "The highest point of the lowest path that was found on which the guest can travel without end in at least one direction, counted from the defect's lowest form (a form is a relaxed local minimum). As for diffusion in equilibrium, the path needn't pass through that form, though a guest that starts there has to get out of it first. Only paths on which the vacancy stays within 3.9 Å of the guest's site count, so the path has any way that the vacancy needs round the guest as well as their exchange. It leaves out the energy to form the vacancy.", "method": "Plane-wave PAW DFT in our DFT code, on the host's r²SCAN lattice, with the supercell fixed and all atoms free. Forms were relaxed from many starts and joined by climbing-image elastic bands, in r²SCAN at 420 eV, in 108 sites with 2×2×2 k-points. In all it took 7 relaxations and 9 bands in r²SCAN. r²SCAN's barrier is from single points on the deciding structures, at 520 eV with 4×4×4 k-points. It has no spin polarisation. There is no zero-point, thermal, spin–orbit or added dispersion term.", "known_errors": "r²SCAN missed 10 measured activation energies of solutes in Cu and Al by 0.23 eV on average (at worst 0.56 too low). No other host was checked. The search can miss a lower form or path. A second one, with other random starts and twice the effort, moved 3 of 97 barriers by over 0.1 eV. VASP, on the same structures, came within 0.02 eV of 18 r²SCAN barriers of closed-shell defects in hosts with a gap, on average, and 0.11 at worst.", "migration_barrier_eV": {"r2SCAN": 1.97}, "r2SCAN_barrier_is_for_travel": "in all three dimensions", "highest_hop_in_which_the_guest_moves": {"top_over_the_lowest_form_eV": {"r2SCAN": 0.84}, "top_over_its_own_lower_end_in_r2SCAN_as_relaxed_eV": 0.81}, "diffusion_by_thermal_vacancies": {"about": "The activation energy is the formation energy, less the binding (positive if they attract), plus the migration barrier, all in r²SCAN.", "r2SCAN_vacancy_formation_eV": 1.81, "r2SCAN_binding_of_the_lowest_pair_eV": 0.25, "r2SCAN_activation_energy_eV": 3.53}, "directions": {"about": "These are r²SCAN's as relaxed, and those by extent count from form A. Directions and planes are in the conventional cell, and stand for their equivalents, which together may span more dimensions than one path does. All but the lowest had a lighter search, and so are upper bounds.", "r2SCAN_barriers_by_extent_of_travel_eV": {"in all three dimensions": 1.87}}, "path": {"about": "Structures and energies here are r²SCAN's as relaxed, before the final single points, and energies count from form A. A letter stands for all of a form's copies by symmetry, and a hop may be taken either way. Up to five of the lowest forms are listed, with those on the path. Other atoms than those named may lie well off their sites.", "forms": {"A": {"r2SCAN_energy_eV": 0.0, "is": "In on a site of Rh, with a site of Rh empty 2.7 Å from its own. Nearest to the guest are 11 Rh at 2.68 to 2.86 Å."}, "B": {"r2SCAN_energy_eV": 0.34, "is": "In on a site of Rh, with a site of Rh empty 3.8 Å from its own. Nearest to the guest are 12 Rh at 2.73 to 2.74 Å."}}, "hops": [{"hop": 1, "between": ["A", "B"], "largest_moves": "Rh by 2.6 Å", "r2SCAN_energies_along_it_eV": [0.0, 0.39, 1.42, 1.87, 1.45, 0.7, 0.34], "is_the_highest": true}, {"hop": 2, "between": ["A", "A"], "largest_moves": "In by 2.4 Å", "r2SCAN_energies_along_it_eV": [0.0, 0.21, 0.65, 0.81, 0.63, 0.2, 0.0]}], "a_sequence_of_hops_that_repeats": [1, 1, 2], "at_the_highest_saddle": "Nearest to the guest are 12 Rh at 2.69 to 2.90 Å."}, "r2SCAN_as_relaxed_by_sites_in_the_supercell_eV": {"108": 1.87}, "structures": {"about": "The cells are the host's r²SCAN ones. The atoms are those within 4.5 Å of the guest, in Å from it, as r²SCAN relaxed them. The saddle needn't lie beside the lowest form.", "space_group": "Fm-3m (225)", "conventional_cell_ang": [[3.8, 0.0, 0.0], [0.0, 3.8, 0.0], [0.0, 0.0, 3.8]], "supercell_ang": [[0.0, 0.0, 11.4], [11.4, 0.0, 0.0], [0.0, 11.4, 0.0]], "lowest_form": ["In 0.00 0.00 0.00", "Rh 1.83 -0.11 1.96", "Rh -0.11 1.83 1.96", "Rh 1.83 -0.11 -1.96", "Rh -0.11 1.83 -1.96", "Rh 1.82 -2.04 0.00", "Rh -2.04 1.82 0.00", "Rh -0.12 -2.04 1.92", "Rh -0.12 -2.04 -1.92", "Rh -2.04 -0.12 -1.92", "Rh -2.04 -0.12 1.92", "Rh -2.03 -2.03 0.00", "Rh 3.64 -0.09 0.00", "Rh -0.09 3.64 0.00", "Rh -0.12 -0.12 3.79", "Rh -0.12 -0.12 -3.79", "Rh -0.11 -3.91 0.00", "Rh -3.91 -0.11 0.00", "Rh 3.66 1.79 1.87", "Rh 1.79 3.66 1.87", "Rh 3.66 1.79 -1.87", "Rh 1.79 3.66 -1.87"], "highest_saddle": ["In 0.00 0.00 0.00", "Rh -0.08 1.85 1.95", "Rh -0.08 1.85 -1.95", "Rh 1.90 -1.94 0.00", "Rh -2.02 1.84 0.00", "Rh 1.82 -0.11 2.06", "Rh 1.82 -0.11 -2.06", "Rh -0.09 -2.01 1.92", "Rh -0.09 -2.01 -1.92", "Rh -2.02 -0.09 -1.92", "Rh -2.02 -0.09 1.92", "Rh -2.01 -2.01 0.00", "Rh 2.75 0.95 0.00", "Rh -0.07 3.67 0.00", "Rh -0.11 -0.09 3.81", "Rh -0.11 -0.09 -3.81", "Rh -0.09 -3.87 0.00", "Rh -3.91 -0.09 0.00"]}, "warnings_in_any_run_including_those_set_aside": {"cutoff_below_recommended": "The cutoff of 420 eV is below the recommended 500 eV."}, "run_times": ["a stretch of the search, which is many r²SCAN relaxations and elastic bands, in our DFT code, 2 runs (107 atoms): 1,621 to 6,197 s each on 16 vCPUs (AMD EPYC, Intel Xeon).", "r²SCAN single point, at the higher cutoff and on the finer mesh, in our DFT code, 4 runs (107 atoms): 341 to 369 s each on 16 vCPUs (AMD EPYC).", "r²SCAN relaxation and single point of a cell without the pair, in our DFT code, 3 runs (107 to 108 atoms): 448 to 492 s each on 16 vCPUs (AMD EPYC)."]}